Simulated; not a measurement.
{"formula": "SrI2·6H2O", "space_group": "P321", "property": "relaxed structure and formation energy", "method": {"name": "r²SCAN+rVV10", "program": "dft", "known_error": "On molecular and organic crystals with hydrogen in our tests, none with a Hubbard U, it put 14 formation energies 0.1 eV per atom below their measured enthalpies, and made volumes 5% too small, on average. Its competing phases and elements may have used any of our builds. Put on one zero, their energies agreed within 0.13 meV per atom in nine of ten, but about one magnetic run in fifty ended in another state."}, "notes": ["A learned potential took the relaxation's first steps, and DFT finished it. No distortion of lower symmetry was looked for, except any that an order of spins or orbitals brings, so the crystal may be unstable against one.", "The values with spin–orbit coupling rest on a further run, with no atom moved. All the others leave it out.", "The hull is built from a list of measured and predicted phases of these elements, in the same method. Most of those were relaxed by a learned potential and then loosely by DFT, which in a few left the potential's cell as it was.", "The formation energy leaves out zero-point energy, which matters with so much hydrogen.", "A label such as O1 counts that element's sites, in the structure's order.", "Our list of phases has no other structure of this formula, so none was compared.", "The gap in r²SCAN+rVV10 is typically 20 to 30% too narrow, by our tests.", "With spin–orbit coupling a gap in r²SCAN+rVV10 is usually too narrow, so it needn't be nearer the real one than the gap without."], "structure": {"cell": {"a": 8.522, "c": 4.193}, "sites": [["Sr", "1a", 0, 0, 0], ["O", "3e", 0.2986, 0, 0], ["O", "3f", 0.7989, 0, 0.5], ["H", "6g", 0.0912, 0.4136, 0.909], ["H", "6g", 0.1035, 0.7801, 0.4775], ["I", "2d", "1/3", "2/3", 0.5472]], "relaxed_in": "r²SCAN+rVV10", "before_relaxation": {"source": "a guess, made by putting other elements into another crystal's structure, and relaxing or resizing it with learned potentials", "space_group": "P321", "cell": {"a": 8.615, "c": 4.236}, "sites": [["Sr", "1a", 0, 0, 0], ["O", "3e", 0.2968, 0, 0], ["O", "3f", 0.8011, 0, 0.5], ["H", "6g", 0.0895, 0.4102, 0.9084], ["H", "6g", 0.1018, 0.7819, 0.4766], ["I", "2d", "1/3", "2/3", 0.5475]]}}, "values": {"formation_energy_eV_per_atom": -1.225, "energy_above_hull_meV_per_atom": 0, "cohesive_energy_eV_per_atom": 3.6, "band_gap_eV": 3.82, "gap_is_direct": true, "least_direct_gap_eV": 3.82, "density_g_per_cm3": 2.83, "volume_Å3_per_atom": 12.56, "magnetic_order": "none", "formation_energy_with_spin_orbit_eV_per_atom": -1.222, "band_gap_with_spin_orbit_eV": 3.71, "least_direct_gap_with_spin_orbit_eV": 3.71, "dimensions_of_bonding": 1, "is_polar": false, "nearest_neighbours_Å": {"O–H": 0.97, "Sr–O": 2.54, "H–I": 2.6}, "neighbours": {"Sr": "9 O (3 at 2.54 and 6 at 2.71 Å)", "O1": "2 H at 0.97 Å (105° apart) and 1 Sr at 2.54 Å", "O2": "2 H at 0.98 Å (104° apart) and 2 Sr at 2.71 Å (Sr–O–Sr 101°)", "H1": "1 O at 0.97 Å, facing 1 I at 2.60 Å (O–H···I 165°)", "H2": "1 O at 0.98 Å, facing 1 I at 2.60 Å (O–H···I 164°)", "I": "6 H at 2.60 Å"}, "lowest_mixture_of_other_formulas": [{"formula": "H2O", "space_group": "R-3", "share_of_atoms": 0.571, "formation_energy_eV_per_atom": -1.067, "structure_is_from": "the Materials Project"}, {"formula": "SrI2·2H2O", "space_group": "C2/c", "share_of_atoms": 0.429, "formation_energy_eV_per_atom": -1.407, "structure_is_by_analogy": true}], "energy_above_that_mixture_meV_per_atom": -12}, "measured": ["Measured: density 2.7 g/cm³.", "Measured: density 2.672 g/cm³ (298 K).", "Measured: formation enthalpy -571.2 kcal/mol for SrI2(H2O)6, or -1.18 eV/atom (single crystal, 298 K).", "Measured: formation enthalpy -1.18 eV/atom (single crystal, 298 K).", "Measured: formation enthalpy -571.2 kcal/mol for SrI2(H2O)6 (single crystal, 298 K)."], "notes_on_the_results": {"notes": ["Through its 9 O, Sr shares faces with 2 Sr. That count leaves out I.", "The strongest bonds, judged by their lengths, form chains and single I atoms, and the shortest contact between those is H–I at 2.60 Å. Between atoms other than H it is O–I at 3.55 Å.", "The formation energy is relative to fcc Sr (ferromagnetic in r²SCAN+rVV10, unlike the real metal; the moments lower that metal by about 8 meV per Sr atom), O₂ molecules, H₂ molecules and solid I₂.", "The relaxed crystal is itself among the listed phases, one built by analogy with a form of SrO₆H₁₂Br₂.", "No moments survive from a start with parallel spins.", "The band gap is direct, at Γ."]}, "run_times": {"relaxation_and_ground_state": ["The learned potential PET-MAD, first guess at the structure, which DFT may not use (21 atoms): 9 s on 4 vCPUs (AMD EPYC).", "r²SCAN+rVV10 single point, 2 runs (21 atoms, 36 k-points): 11 s and 37 s (spin-polarised) on 4 vCPUs (Intel Xeon).", "r²SCAN+rVV10 relaxation, 2 runs (21 atoms): 13 s (180 k-points, 2 steps) and 21 s (36 k-points, 10 steps) on 16 vCPUs (Intel Xeon).", "r²SCAN+rVV10 single point with band energies (21 atoms, 36 k-points, bands at 64 k-points): 15 s on 16 vCPUs (Intel Xeon).", "r²SCAN+rVV10 single point with band energies (21 atoms, 36 k-points, bands at 4 k-points): 13 s on 4 vCPUs (Intel Xeon).", "r²SCAN+rVV10+SOC single point with band energies, 2 runs (21 atoms, 36 k-points): 18 s (with a search for the band edges over many further k-points) and 19 s (bands at 10 k-points) on 16 vCPUs (Intel Xeon).", "Together these used 28 vCPU-minutes."]}}